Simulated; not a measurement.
{"step": "CHOH* → HCO* + H*", "face": "NbSi₂(10-12)", "about": "Part of a network of reactions for the thermal atomic layer deposition of NbSi2 on itself. The slab was cut from the crystal at rev-vdW-DF2's lattice (a = 4.810, c = 6.607 Å), and is 7.6 Å thick, with its lowest 52% of atoms held and Si outermost. In rev-vdW-DF2 it had the lowest surface energy, by only 1 to 3%, of 24 endings of 6 low-index faces that aren't polar, each in its smallest cell, at chemical potentials midway between those of the film's equilibria with its two neighbouring solids. In rev-vdW-DF2's tests of this slab with Cl, CO and an adatom, a finer k-mesh than the energies' moved an energy of adsorption by up to 0.006 eV (0.5%), a wider cell (where the site was the same) by 0.01 eV (1.0%), and more held layers by 0.03 eV (2.5%), where the percentages are of those energies' mean size.", "method": "Plane-wave PAW DFT in our DFT code. rev-vdW-DF2 made the structures and vibrations, from starts that learned potentials proposed, and r²SCAN+rVV10, optB88-vdW and RPBE are single points on those structures. optB88-vdW is close kin to rev-vdW-DF2, so their agreement shows little, and RPBE has no dispersion, so it binds large fragments too weakly. A star marks what is adsorbed. Each fragment is alone in its cell on a clean face, where a film that grows is crowded and rough. Energies are electronic, with no zero-point energy unless they say so. The slab is Nb27Si60, with its lowest 45 atoms held, in a cell of 1.53 nm² by 22.5 Å, with a dipole correction. Its k-mesh is 2×2 shifted for structures and 3×3 shifted for energies, which are extrapolated from a Gaussian smearing of 0.2 eV. Each energy had a search for lower electronic states. rev-vdW-DF2's also tested for a magnet, and the other methods have spin only where it found one. Wavenumbers are with the slab held still, so by the reduced mass the stretch of a bond to one of its atoms is too low, by up to about half where that atom is much the lighter. Reactants and products are each at their lowest found, and apart, from runs that aren't among those timed here. Atoms count as bonded within 1.22 times the sum of their covalent radii plus 0.1 Å, and hollows of different stacking aren't told apart.", "search": "The learned potential PET-MAD began 18 scans and 40 guesses with the bonds half made, and refined the lowest, which it also tried at 24 other places. Another learned potential climbed from 32 copies of the lowest tops. DFT tried 3 of the lowest paths, and a lower one may exist. Moves between sites and conformers are taken to be faster than the step. One calculator jumped between all these structures, which is the likely cause of any warning on its trajectory's energy.", "known_errors": ["Against 15 barriers of small molecules on Ru, Rh, Ir and NiAl, derived from measurements (three are those of functionals that match molecular beams, one of them RPBE), the mean absolute error was 0.41 eV (46% of the mean size) in rev-vdW-DF2, 0.50 (55%) in r²SCAN+rVV10, 0.35 (39%) in optB88-vdW and 0.16 (18%) in RPBE. On average rev-vdW-DF2 put the 7 from the gas 0.56 eV (77%) too low, the 5 splittings on the surface 0.29 eV (31%) too low and the 3 recombinations 0.28 eV (22%) too high. In rev-vdW-DF2, 29 differences between them of over 0.2 eV (0.87 on average) were 58% off, and 86% had the right sign. So rev-vdW-DF2 missed our pass mark (0.2 eV and 25%, with differences under 50% off and 85% right in sign). RPBE met it. Trends between faces are barely tested. No measured case had a halogen, a precursor or a large ligand, or was on Mo or a silicide.", "A random 162 steps were searched again on PET-MAD alone, about three times as hard and from another seed. In rev-vdW-DF2 its top was over 0.1 eV lower (about 14% of a typical barrier) in 24, and that much higher in 11. Only 10 of the lower ones were converged saddles that lead to the products, and those were at most 0.5 eV lower.", "As a test of the program alone, VASP made r²SCAN+rVV10 single points on the same structures for 1099 steps of smaller fragments without spin. Its barriers differed from our DFT code's by a mean 0.004 eV (0.6% of their mean size), and by at most 0.03."], "outcome": "The top is a saddle that was converged on DFT's forces, with a negative curvature along its mode. DFT relaxations from its two sides gave the structures before and after it. Those could stop at 0.05 eV/Å, so either may be a shelf and no true minimum.", "top_above_the_reactants_eV": {"rev-vdW-DF2": 0.47, "r²SCAN+rVV10": 0.56, "optB88-vdW": 0.48, "RPBE": 0.51, "range": "0.09 eV, 18% of their mean size (0.09 eV without RPBE)"}, "reaction_energy_eV": {"rev-vdW-DF2": -0.73, "r²SCAN+rVV10": -0.77, "optB88-vdW": -0.71, "RPBE": -0.63, "range": "0.14 eV, 20% of their mean size (0.06 eV without RPBE)", "signs": "agree"}, "rates": {"about": "By transition-state theory, at kT/h over the highest in free energy of the top and the two sides, with no tunnelling, diffusion or count of equivalent paths. Where two fragments meet, a constant is per site, and is to be multiplied by both coverages. The adsorbate's atoms vibrate harmonically on a rigid slab, with imaginary modes and those under 50 cm⁻¹ raised to that, which understates the entropy of what is loosely bound.", "°C": [200, 300, 400], "forward": {"rev-vdW-DF2_zero_point_change_to_the_top_eV": -0.19, "rev-vdW-DF2_prefactor_over_the_top_at_300_°C_per_s": "6.9e+12", "log10_rate_constant_per_s": {"rev-vdW-DF2": [9.7, 10.3, 10.8], "r²SCAN+rVV10": [8.8, 9.6, 10.1], "optB88-vdW": [9.6, 10.2, 10.7], "RPBE": [9.3, 10.0, 10.5], "range": [0.9, 0.7, 0.7], "range_without_RPBE": [0.9, 0.7, 0.7]}}, "backward": {"rev-vdW-DF2_zero_point_change_to_the_top_eV": -0.07, "rev-vdW-DF2_prefactor_over_the_top_at_300_°C_per_s": "1.3e+13", "log10_rate_constant_per_s": {"rev-vdW-DF2": [1.0, 3.2, 4.7], "r²SCAN+rVV10": [-0.4, 2.0, 3.7], "optB88-vdW": [1.2, 3.3, 4.8], "RPBE": [1.7, 3.7, 5.2], "range": [2.1, 1.7, 1.5], "range_without_RPBE": [1.6, 1.3, 1.1]}}}, "in_rev-vdW-DF2": {"apart": {"CHOH*": "C to 2 Nb and 1 Si; O to 1 Nb", "HCO*": "C to 1 Nb and 1 Si; O to 1 Nb and 1 Si", "H*": "H to 1 Nb and 1 Si"}, "along_the_path": {"before": {"eV_against_the_top_on_the_structures_mesh": -0.47, "parting_O3–H4_Å": 1.0, "bonded": "C to 2 Nb and 1 Si; O to 1 Nb"}, "top": {"eV_against_the_top_on_the_structures_mesh": 0.0, "parting_O3–H4_Å": 1.36, "bonded": "C to 2 Nb and 1 Si; O to 1 Nb; H to 1 Si"}, "after": {"eV_against_the_top_on_the_structures_mesh": -1.01, "parting_O3–H4_Å": 2.82, "bonded": "C to 2 Nb and 1 Si; O to 1 Nb; H to 1 Nb and 1 Si"}}, "at_the_top": {"bonds_to_the_slab_Å": {"C1–Si(s)": [1.9], "C1–Nb(s)": [2.47, 2.59], "O3–Nb(s)": [2.09], "H4–Si(s)": [1.83]}, "own_bonds_Å": {"C1–H2": 1.1, "C1–O3": 1.41}, "bader_charge_e": -1.38, "bader_charges_e": {"C1": -0.51, "H2": 0.05, "O3": -1.02, "H4": 0.1}, "work_function_eV": {"clean": 4.98, "with_it": 4.86}, "d_band_centre_of_the_bonded_atoms_when_clean_eV": 0.6, "largest_move_of_a_slab_atom_Å": 1.09, "wavenumbers_cm-1": "1359i 241 281 311 454 514 755 778 916 1003 1219 2955", "structure_Å": "C1 0.00 0.00 0.45; H2 -0.17 0.74 1.25; O3 1.20 -0.70 0.69; H4 1.32 -2.06 0.67; Nb(s) -1.03 1.29 -1.53; Nb(s) 1.94 0.17 -1.06; Si(s) -1.43 -1.12 -0.10; Si(s) 0.99 -3.74 0.02"}}, "notes_on_the_results": {"doubts": ["CHOH* moves an atom of the slab by 1.11 Å, so it doesn't simply lie on the face as that was cut.", "The top moves an atom of the slab by 1.09 Å, so it doesn't simply lie on the face as that was cut."]}, "run_times": ["a search for a fragment's poses with the learned potential PET-MAD (91 atoms): 145 s on 16 vCPUs (AMD EPYC).", "a search for a step's saddles with the learned potential PET-MAD (91 atoms): 816 s on 16 vCPUs (AMD EPYC).", "rev-vdW-DF2 search for a saddle and its ends in our DFT code, with the learned potential PET-MAD choosing the steps (91 atoms): 589 s on 16 vCPUs (AMD EPYC).", "rev-vdW-DF2 relaxation of a slab in our DFT code (87 atoms): 33 s on 16 vCPUs (AMD EPYC).", "rev-vdW-DF2 single point on a slab in our DFT code, with a search for lower electronic states, 3 runs (87 to 91 atoms): 16 to 771 s each on 16 vCPUs (AMD EPYC, Intel Xeon).", "r²SCAN+rVV10 single point on a slab in our DFT code, with a search for lower electronic states, 2 runs (87 to 91 atoms): 126 to 129 s each on 16 vCPUs (AMD EPYC).", "optB88-vdW single point on a slab in our DFT code, with a search for lower electronic states, 2 runs (87 to 91 atoms): 36 to 188 s each on 16 vCPUs (AMD EPYC, Intel Xeon).", "RPBE single point on a slab in our DFT code, with a search for lower electronic states, 2 runs (87 to 91 atoms): 31 to 36 s each on 16 vCPUs (AMD EPYC).", "searches for saddles and their ends with a learned potential, and not DFT (91 atoms): 21 s on one shared H100.", "rev-vdW-DF2 force constants of an adsorbate by finite differences in our DFT code (91 atoms): 275 s on 16 vCPUs (AMD EPYC)."]}